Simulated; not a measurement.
{"formula": "K7ZrP4", "space_group": "Pmn2_1", "property": "electric field gradients and quadrupole couplings", "method": {"name": "r²SCAN+rVV10", "program": "dft", "known_error": "In our tests on 74 crystals, none a known magnet or with a U, 83 quadrupole couplings lay typically 10% from the measured ones, but small ones can be far off, and in four salts with nearly degenerate d orbitals Fe's Mössbauer splittings were mostly 1.6 to 3 times too large."}, "notes": ["The gradients are for atoms at rest. Vzz is the tensor's principal value of largest size. A coupling is the size of eQVzz/h, for the isotope's tabulated quadrupole moment Q (Stone, IAEA, INDC(NDS)-0833, 2021). A site's number counts its element's sites in the structure's order.", "The gradients are those of the magnetic state, whose order, uneven filling of the orbitals or slight distortion can give a site a gradient or an asymmetry that the structure's symmetry forbids. Where it makes a site's atoms differ, the largest is given. An NQR line leaves out the hyperfine field of that order, which would split it."], "caution": "Some of these results are doubtful; see the notes after them.", "structure": {"cell": {"a": 9.97, "b": 9.107, "c": 8.129}, "sites": [["K", "2a", 0, 0.0429, 0], ["K", "2a", 0, 0.3454, 0.2037], ["K", "2a", 0, 0.9186, 0.4638], ["K", "4b", 0.2077, 0.541, 0.4854], ["K", "4b", 0.2145, 0.1669, 0.6579], ["Zr", "2a", 0, 0.68, 0.8606], ["P", "2a", 0, 0.4088, 0.7812], ["P", "2a", 0, 0.6865, 0.1704], ["P", "4b", 0.2117, 0.8167, 0.7642]], "relaxed_in": "r²SCAN+rVV10", "starting_structure": "a guess, made by putting other elements into another crystal's structure, and relaxing or resizing it with learned potentials"}, "values": {"sites": {"K1": {"Vzz_1e21_V_per_m2": 0.95, "asymmetry": 0.79, "Vzz_axis": "at 66° to its shortest bond (to K)", "isotope": "39K", "quadrupole_coupling_size_MHz": 1.38, "highest_NQR_line_MHz": 0.76}, "K2": {"Vzz_1e21_V_per_m2": 2.71, "asymmetry": 0.51, "Vzz_axis": "at 67° to its shortest bond (to P)", "isotope": "39K", "quadrupole_coupling_size_MHz": 3.95, "highest_NQR_line_MHz": 2.06}, "K3": {"Vzz_1e21_V_per_m2": -2.29, "asymmetry": 0.57, "Vzz_axis": "at 47° to its shortest bond (to P)", "isotope": "39K", "quadrupole_coupling_size_MHz": 3.34, "highest_NQR_line_MHz": 1.76}, "K4": {"Vzz_1e21_V_per_m2": -2.7, "asymmetry": 0.3, "Vzz_axis": "at 25° to its shortest bond (to P)", "isotope": "39K", "quadrupole_coupling_size_MHz": 3.94, "highest_NQR_line_MHz": 2.0}, "K5": {"Vzz_1e21_V_per_m2": 1.98, "asymmetry": 0.25, "Vzz_axis": "at 48° to its shortest bond (to P)", "isotope": "39K", "quadrupole_coupling_size_MHz": 2.89, "highest_NQR_line_MHz": 1.46}, "Zr": {"Vzz_1e21_V_per_m2": 1.5, "asymmetry": 0.72, "isotope": "91Zr", "quadrupole_coupling_size_MHz": 6.37, "highest_NQR_line_MHz": 1.76}, "P1": {"Vzz_1e21_V_per_m2": -4.7, "asymmetry": 0.36}, "P2": {"Vzz_1e21_V_per_m2": -4.34, "asymmetry": 0.7}, "P3": {"Vzz_1e21_V_per_m2": -4.32, "asymmetry": 0.15}}}, "ground_state": {"method": "r²SCAN+rVV10", "program": "dft", "energy_above_hull_meV_per_atom": 2, "magnetic_order": "ferromagnetic", "kind_of_order_is_decided_in_this_method": false}, "notes_on_the_results": {"notes": ["At Zr, P1, P2 and P3, a coarser mesh of k-points may change the gradient by up to a quarter, or by 0.04 × 10²¹ V/m² where it is small.", "The remaining notes are on the crystal's structure and ground state.", "The magnetic order is undecided, since a rougher run with opposed spins, which are slight within the atomic spheres, ended near or below parallel spins and wasn't followed up. DFT often gives a metal weak moments that the real one lacks, so this one's may not be real.", "The ground state's Fermi level lies about 0.1 eV below a gap of about 1.9 eV, with 2 holes between them for every 24 atoms."]}, "run_times": {"this_property": ["r²SCAN+rVV10 single point with electric field gradients, 2 runs (24 atoms, spin-polarised): 3.1 min (120 k-points) and 4.0 min (256 k-points) on 16 vCPUs (Intel Xeon)."]}}